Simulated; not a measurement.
{"formula": "Bi12SiO20", "space_group": "I23", "property": "refractive index and optical absorption", "method": {"name": "r²SCAN with spin–orbit coupling, by independent particles, with the shift that would give HSE06's gap without the coupling, and without excitons, local fields or phonons", "program": "dft", "known_error": "In our tests it missed 15 measured gaps of compounds of Tl, Pb or Bi by 0.4 eV on average, mostly too low, and eight refractive indices were 4% too high."}, "notes": ["Each transition is smeared by 0.1 eV, which limits how well an onset is placed.", "The remaining notes are on the crystal's structure and ground state.", "With spin–orbit coupling a gap in r²SCAN is usually too narrow, so it needn't be nearer the real one than the gap without."], "caution": "The crystal's structure or ground state is in some doubt; see the notes after the results.", "structure": {"cell": {"a": 10.147}, "sites": [["Bi", "24f", 0.0162, 0.1759, 0.3178], ["Si", "2a", 0, 0, 0], ["O", "8c", 0.1972, 0.1972, 0.1972], ["O", "8c", 0.4061, 0.4061, 0.4061], ["O", "24f", 0.0136, 0.3667, 0.7503]], "relaxed_in": "r²SCAN", "starting_structure": "a measured one from the Crystallography Open Database"}, "values": {"refractive_index_at_long_wavelengths": 2.37, "electronic_permittivity": 5.6, "refractive_index_at_589_nm": 2.48, "abbe_number": 15, "onset_of_direct_absorption_at_1_per_μm_eV": 3.47, "onset_above_band_gap_eV": 0.22, "onset_of_direct_absorption_at_10_per_μm_eV": 3.88, "direct_absorption_at_589_nm_per_μm": 0, "efficiency_of_an_ideal_solar_cell_0.5_μm_thick_by_direct_absorption_percent": 1.3}, "measured": ["The measured optical gap is 3.25 eV, at an unstated temperature, by spectroscopic ellipsometry, on a single crystal, taken here to be of the form with space group I23 (Isik et al., Materials Science in Semiconductor Processing, 2020).", "The measured electronic permittivity is 5.7, from the refractive index (quoted by Biaggio et al., Physical Review Letters, 1997).", "A measured optical gap includes the effect of vibrations, which usually narrow it, by as much as 1 eV in the widest gaps. The exciton's binding lowers it too, and only some calculations include that. It can lie above a calculated one where the gap is indirect or forbidden, or where it is read from a Tauc plot, which depends on the kind of transition that is assumed.", "Measured: refractive index 2.54.", "Measured: refractive index 2.54 (single crystal, at 633 nm)."], "ground_state": {"method": "r²SCAN", "program": "dft", "energy_above_hull_meV_per_atom": 0, "magnetic_order": "none"}, "notes_on_the_results": {"notes": ["Every transition is moved up by 0.70 eV, which without the coupling would make the least direct gap 3.92 eV, as in HSE06. The coupling narrows r²SCAN's least direct gap by 0.45 eV, to 2.77 eV, which the shift makes 3.47 eV. It narrows r²SCAN's band gap by 0.35 eV, and the same change turns the 3.61 eV in HSE06 into 3.26 eV.", "Up to 10 eV, the mean ε₂, smoothed, has a peak of 7.6 at 5.5 eV.", "Without the coupling, by the same functional and shift, absorption would reach 1 per μm at 3.92 eV, which is 0.31 eV above its band gap of 3.61 eV; the index at 589 nm would be 2.41; the Abbe number would be 19.1; a film's efficiency would be 0.1%.", "The remaining notes are on the crystal's structure and ground state.", "The ground state's band edges weren't searched for again with spin–orbit coupling, so its gap with that may be too wide.", "Without spin–orbit coupling, a wide gap in r²SCAN of an oxide of Bi is typically within about 10% of the measured edge of absorption."]}, "run_times": {"this_property": ["r²SCAN single point (33 atoms, 5×5×5 k-mesh): 14 s on 16 vCPUs (Intel Xeon).", "HSE06 single point with band energies (33 atoms, 3×3×3 k-mesh, bands at 2 k-points): 2.4 min on 16 vCPUs (AMD EPYC).", "r²SCAN+SOC single point with band energies (33 atoms, 3×3×3 k-mesh, with a search for the band edges): 20 min on 16 vCPUs (Intel Xeon).", "r²SCAN+SOC single point with independent-particle optics (33 atoms, 3×3×3 k-mesh, 9×9×9 k-mesh for the optics, 214 empty bands): 33 min on 16 vCPUs (AMD EPYC).", "r²SCAN single point with independent-particle optics (33 atoms, 3×3×3 k-mesh, 9×9×9 k-mesh for the optics, 107 empty bands): 2.4 min on 16 vCPUs (AMD EPYC).", "r²SCAN single point with independent-particle optics (33 atoms, 32 k-points, 107 empty bands): 15 min on 4 vCPUs (Intel Xeon).", "Together these used 16 vCPU-hours."]}}